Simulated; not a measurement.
{"formula": "Mg2FeAsO6", "space_group": "R3", "property": "lattice thermal conductivity", "of": {"temperature_K": 300}, "method": {"name": "the phonons' Boltzmann equation with three-phonon, four-phonon and isotope scattering but none by spins, and wave-like tunnelling between branches, on forces from r²SCAN+U", "program": "The DFT code, phono3py 4.13 and FourPhonon 1.3, with our own scripts for the force constants", "known_error": "In our test of r²SCAN near 300 K on 44 crystals that are bonded in three dimensions, it lay typically 13% above single crystals' measured values and 50% above polycrystals', and one in ten was off by a factor of 2. None of those was a metal or a magnet, or held hydrogen."}, "notes": ["The conductivity is a mean over directions, for the perfect lattice as it is at 0 K, whether or not that survives to this temperature.", "The force constants were fitted to the forces in 70 randomly displaced supercells, with Born charges found by perturbation theory with PBEsol+U, on the crystal as relaxed in that, with a U of 3.5 eV on Fe.", "The strongest bonds set the cubic forces' share, which says little of a loosely held atom.", "The carriers' medians are weighted by the heat that each mode carries, and that of the free path needn't be the product of the other two. These medians follow whichever modes still carry the heat, so more scattering can raise them.", "Branches are counted from the lowest at each wavevector.", "The phonons' mesh has 1,089 wavevectors, and a listed mode's share of the heat is that of all its equivalent wavevectors together. The modes nearest Γ also stand for the longer waves that the mesh misses, so their shares, and those of the lowest frequencies, depend on the mesh.", "Tunnelling between branches is in the conductivity, and is left out of the shares of the heat and of the medians.", "The crystal is taken as perfectly ordered, and any mixing of its elements on one kind of site, as in a solid solution, would usually lower the conductivity, and greatly if their masses differ widely.", "An element's sites are numbered in the order in which the structure lists them.", "The heat capacity and the diffusivity too are the vibrations' alone.", "Wavevectors q are in the reciprocal axes of the conventional cell.", "The remaining notes are on the crystal's structure and ground state.", "In our tests on oxides, the gap in r²SCAN with a U missed measured ones by 0.5 eV on average, and was about as often too wide as too narrow.", "r²SCAN+U can choose the wrong magnetic order, or give one to a crystal that really has none."], "structure": {"cell": {"a": 5.029, "c": 13.403}, "sites": [["Mg", "3a", 0, 0, 0], ["Mg", "3a", 0, 0, 0.493], ["Fe", "3a", 0, 0, 0.2126], ["As", "3a", 0, 0, 0.7026], ["O", "9b", 0.0042, 0.3775, 0.4366], ["O", "9b", 0.0551, 0.6867, 0.2775]], "relaxed_in": "r²SCAN+U (U = 2.5 eV on Fe)", "starting_structure": "a calculated one from the Alexandria database"}, "values": {"conductivity_W_per_m_K": 12, "conductivity_by_axis_W_per_m_K": {"a": 12, "b": 12, "c": 12}, "isotopically_pure_conductivity_W_per_m_K": 12, "conductivity_in_100_nm_grains_W_per_m_K": 7.5, "conductivity_by_axis_within_one_100_nm_grain_W_per_m_K": {"a": 7.7, "b": 7.7, "c": 7.0}, "frequency_below_which_heat_is_carried_in_100_nm_grains_cm-1": {"50%": 122, "90%": 246}, "percent_of_heat_by_the_lowest_three_branches_in_100_nm_grains": 83, "lattice_thermal_diffusivity_mm2_per_s": 4.0, "isochoric_heat_capacity_MJ_per_m3_K": 3.06, "heat_carriers": {"median_free_path_nm": 49, "median_speed_km_per_s": 4.5, "median_lifetime_ps": 9.4, "percent_of_heat_capacity_that_carries_half_the_heat": 0.74}, "frequency_below_which_heat_is_carried_cm-1": {"50%": 96, "90%": 189}, "percent_of_heat_by_frequency_cm-1": {"0 to 50": 8, "50 to 100": 44, "100 to 150": 28, "150 to 200": 11, "200 to 250": 3, "250 to 300": 2, "over 300": 5}, "percent_of_heat_by_branch": {"1": 25, "2": 33, "3": 32, "4": 2, "5": 1, "6": 1, "7 to 30": 6}, "modes_that_carry_the_most_heat": [{"branch": 3, "at": "q = (1/11, 0, 0)", "equivalent_wavevectors": 6, "frequency_cm-1": 60, "speed_km_per_s": 8.4, "lifetime_ps": 37, "percent_of_heat": 8.3}, {"branch": 3, "at": "q = (0, 0, 1/3)", "equivalent_wavevectors": 2, "frequency_cm-1": 68, "speed_km_per_s": 8.0, "lifetime_ps": 38, "percent_of_heat": 3.6}, {"branch": 2, "at": "q = (1/11, 0, 1/3)", "equivalent_wavevectors": 6, "frequency_cm-1": 52, "speed_km_per_s": 4.7, "lifetime_ps": 49, "percent_of_heat": 3.5}, {"branch": 1, "at": "q = (1/11, 0, 0)", "equivalent_wavevectors": 6, "frequency_cm-1": 31, "speed_km_per_s": 4.7, "lifetime_ps": 46, "percent_of_heat": 3.2}, {"branch": 1, "at": "q = (0, 1/11, 1/3)", "equivalent_wavevectors": 6, "frequency_cm-1": 50, "speed_km_per_s": 4.6, "lifetime_ps": 44, "percent_of_heat": 3.1}, {"branch": 2, "at": "q = (1/11, 0, 0)", "equivalent_wavevectors": 6, "frequency_cm-1": 34, "speed_km_per_s": 4.8, "lifetime_ps": 35, "percent_of_heat": 2.5}, {"branch": 3, "at": "q = (1/11, 0, 1/3)", "equivalent_wavevectors": 6, "frequency_cm-1": 90, "speed_km_per_s": 7.9, "lifetime_ps": 12, "percent_of_heat": 2.5}, {"branch": 2, "at": "q = (0, 1/11, 1/3)", "equivalent_wavevectors": 6, "frequency_cm-1": 53, "speed_km_per_s": 4.8, "lifetime_ps": 29, "percent_of_heat": 2.1}], "heat_capacity_weighted_anharmonic_linewidth_percent_of_frequency": 1.3, "cubic_forces_at_classical_thermal_displacements_percent_of_harmonic": 13, "four_phonon_percent_of_heat_carrying_phonons_scattering": 3, "tunnelling_percent_of_conductivity": 3}, "ground_state": {"method": "r²SCAN+U", "program": "dft", "energy_above_hull_meV_per_atom": 80, "magnetic_order": "antiferromagnetic"}, "notes_on_the_results": {"notes": ["The forces are those of the antiferromagnetic state that was calculated, at 0 K. Its spins then have less symmetry than the crystal, so the fit averages the force constants over their domains, and misses the harmonic forces by 0.6%. Heat that the spins carry is left out, and so is their scattering of phonons. That scattering would lower the lattice's part, above all where the spins are disordered. In our test at 300 K, MnF₂, MnO and MnTe, and NiO and Fe₂O₃ with a U, came out at 0.7 to 1.4 times their measured conductivities, but Cr₂O₃ at 3.4 times.", "The conductivity would be 3% higher without four-phonon scattering, and unchanged in the relaxation-time approximation.", "Our own correction for the longest sound waves, which phono3py's mesh samples poorly, gives 14% of the conductivity.", "The grains' walls are taken to scatter every phonon. The conductivity in grains includes 0.34 W/(m K) of tunnelling, which was calculated again with the walls' scattering added to the modes' widths. The values by axis within one grain include tunnelling.", "By the fitted force constants, the lowest optical mode at Γ is 216 cm⁻¹, moving the atoms mostly along c, with 56% of its kinetic energy on Fe, 21% on Mg (11% on Mg2) and 16% on O; and the lowest mode of the waves that double the cell, at q = (0, 0, 3/2), is 139 cm⁻¹, moving the atoms mostly perpendicular to c, with 35% of its kinetic energy on As, 31% on O (16% on O2 and 15% on O1), 18% on Fe and 15% on Mg (15% on Mg1). A mode can be low because its atoms are heavy, so these shares needn't show which atom is held most loosely.", "A separate calculation of its harmonic spectrum, by frozen waves, found no imaginary mode at its own wavevectors."]}, "run_times": {"this_property": ["Drawing of randomly displaced supercells: 3 s on 4 vCPUs (AMD EPYC).", "r²SCAN+U single point, 74 runs (spin-polarised): from 10 s (60 atoms, 2×2×2 k-mesh) to 46 s (100 atoms, 2×2×2 k-mesh) on 16 vCPUs (AMD EPYC), summing to 28 min.", "PBEsol+U single point (20 atoms, 60 k-points, spin-polarised): 32 s on 4 vCPUs (AMD EPYC).", "PBEsol+U single point (20 atoms, 200 k-points, spin-polarised): 20 s on 16 vCPUs (AMD EPYC).", "PBEsol+U relaxation (20 atoms, 60 k-points, spin-polarised, 6 steps): 18 s on 16 vCPUs (AMD EPYC).", "PBEsol+U single point with band energies, 2 runs (20 atoms, 200 k-points, spin-polarised): 32 s (bands at 37 k-points) and 40 s (bands at 133 k-points) on 16 vCPUs (AMD EPYC).", "PBEsol+U DFPT permittivity and Born charges with their ground state (20 atoms, 72 k-points, further k-points of its own for the field's response, spin-polarised): 62 s on 16 vCPUs (AMD EPYC).", "phono3py and FourPhonon, phonon Boltzmann transport with three-phonon scattering and randomly sampled four-phonon processes, after a fit of force constants to given forces (10 atoms, 1,089 three-phonon q-points): 5.8 min on 16 vCPUs (AMD EPYC).", "Together these used 9.8 vCPU-hours."]}}